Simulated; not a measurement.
{"formula": "Mo3Fe3N", "space_group": "Fd-3m", "property": "dilute substitutional solute", "of": {"solute": "Al"}, "method": {"name": "r²SCAN supercell, relaxed in a fixed cell and corrected for its strain", "program": "dft", "known_error": "In pure non-magnetic metals, plain r²SCAN missed 22 measured heats of solution by 0.13 eV on average and up to 0.5, 32 changes of volume by 0.6 Å³ and up to 3.8, with transition metals' the worst, and 18 bindings with a vacancy by 0.07 eV and up to 0.2, and all three heats at saturation were 0.3 to 0.7 eV too high; no compound was checked; no magnet was checked in this functional."}, "notes": ["One atom of Al took the place of one of Fe or Mo or N in a ferromagnetic supercell of 112 atoms that repeats every 11.2 Å, and the atoms were relaxed in the fixed cell. Each of four unlike sites was calculated.", "An element's sites are numbered in the order in which the structure lists them.", "The remaining notes are on the crystal's structure and ground state.", "r²SCAN can give a metal moments that are too large, or that the real one lacks, and can choose the wrong order.", "r²SCAN puts the magnetic metals Cr, Fe and Co too low in energy beside many of their compounds, so this crystal's energy above the hull may be too high."], "caution": "Some of these results are doubtful; see the notes after them.", "values": {"replaces": "Fe", "site": ["Fe", "16c", 0, 0, 0], "heat_of_solution_from_its_element_eV": -1.32, "chemical_potential_of_the_replaced_atom_for_that_heat_from_its_element_eV": 0.0, "heat_of_solution_at_saturation_eV": 0.85, "change_of_volume_Å3_per_solute_atom": 1.2}, "structure": {"origin_choice": 2, "cell": {"a": 11.154}, "sites": [["Mo", "48f", 0.4318, 0.125, 0.125], ["Fe", "16c", 0, 0, 0], ["Fe", "32e", 0.2069, 0.2069, 0.2069], ["N", "16d", 0.5, 0.5, 0.5]], "relaxed_in": "r²SCAN", "starting_structure": "a calculated one from the Materials Project"}, "ground_state": {"method": "r²SCAN", "program": "dft", "energy_above_hull_meV_per_atom": 26, "magnetic_order": "ferromagnetic"}, "notes_on_the_results": {"notes": ["Its heat of solution on Fe1 is −1.32 eV, counted from fcc Al (space group Fm-3m), so dissolving it gives off heat. By these energies the host lies above a mixture of other phases, and so can't grow in equilibrium. The conditions that those would set stand in for its growth, with a chemical potential, counted from the element at 0 K, of 0.00 eV for Fe. The heat would be −1.03 eV on Fe2, −0.26 eV on Mo and 3.09 eV on N. At saturation the heat on Fe1 is 0.85 eV, with chemical potentials, counted from the elements at 0 K, of −2.17 eV for Al and 0.00 eV for Fe, in equilibrium with elemental Fe, elemental Mo, solid Mo₅N₆ (structure by analogy) and solid AlN from the Materials Project. That heat depends on how stable solid Mo₅N₆ really is, for which only a predicted structure was used. The higher the heat at saturation, the less dissolves. The host lies 26 meV per atom above its competing phases of other formulas, and is taken as level with them for the chemical potentials, which is a convention: setting them by the host and some of those phases could move a heat by many times that much.", "With the Al on Fe1, relaxing moves the nearest atoms: 6 Fe by 0.04 Å outwards; 6 Mo by 0.02 Å inwards. The Al stays on the site, and as nearest neighbours has 6 Fe at 2.45 Å and 6 Mo at 2.81 Å. By the cell's stress and the host's bulk modulus, each atom of Al would swell the crystal by 1.2 Å³, or 10% of a mean atom's volume. The Al has next to no moment. It changes the crystal's net moment by −2.95 μB.", "On Fe2 the Al would change the volume by +0.2 Å³, and has 6 Fe at 2.44 to 2.58 Å and 6 Mo at 2.69 to 2.82 Å. On Mo it would change the volume by −1.7 Å³, and has 2 N at 2.17 Å. On N it would change the volume by +8.5 Å³, ends 1.06 Å off the site, and has 6 Mo at 2.37 to 2.75 Å.", "No site between the atoms was calculated. Each cell was relaxed again after the Al had been pushed 0.3 Å off its place, so that no symmetry could hold it. That lowered the cell's energy by 0.88 eV for the lone Al on N, and the results above are for that form. A lower form may still have been missed. Zero-point motion and the entropy of vibrations are left out."]}, "run_times": {"this_property": ["Choice of a supercell, 2 runs: 2 s each on 16 vCPUs (AMD EPYC).", "r²SCAN single point, 7 runs (spin-polarised): from 21 s (28 atoms, 432 k-points) to 13 min (112 atoms, 108 k-points) on 16 vCPUs (AMD EPYC), summing to 30 min.", "r²SCAN single point (112 atoms, 108 k-points, spin-polarised): 12 min on 32 vCPUs (AMD EPYC).", "r²SCAN relaxation in a fixed cell, 13 runs (112 atoms, 3×3×3 k-mesh, spin-polarised): from 2.1 min (4 steps) to 16 min (9 steps) on 16 vCPUs (AMD EPYC), summing to 95 min.", "Together these used 40 vCPU-hours.", "Its runs, timed or not, include those on the perfect crystal, but not any shared ones behind its elements' energies and its competing phases."]}}